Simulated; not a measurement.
{"property": "how strain changes a hop's barrier", "host": "4H-SiC", "formula": "SiC", "defect": "an interstitial Mo", "symbol": "Mo_i", "method": "Plane-wave PAW DFT, in a supercell of 160 sites with one k-point away from Γ, Gaussian smearing of 0.01 eV and no symmetry, at 0 K and without vibrations, dispersion or spin–orbit coupling. The starts are the lowest form and the highest saddle of the lowest path for long-range travel that a search with elastic bands had found in r²SCAN, without strain and with an older build. r²SCAN relaxed the atoms to 0.005 eV/Å without strain, and to 0.01 at each strain of the series. The saddle, to twice those forces, came from a minimum-mode search that tested its curvature and order once but not its ends, and was mostly followed by relaxations across that mode and our own Newton steps along it. HSE06 and PBEsol each moved the atoms again, without strain. Each method has its own lattice and elastic constants, and its cutoff's middle is 450 eV in r²SCAN, 390 eV in HSE06 and 390 eV in PBEsol. Each relaxed cell was searched for lower electronic states, with an open shell's net spin held. A strained one starts from the unstrained structure and magnetic order, so another form may come lower under strain. Dipoles come from the stress less the perfect supercell's, averaged over the defect's own symmetry. Charged formation energies have Kumagai and Oba's correction, with r²SCAN's static permittivity and its slope in the strain. Their dipoles take the band edge's own slope, in place of the program's estimated offset. A barrier is a plain difference of energies.", "known_error": "This kind missed its check against measurements. The main methods missed five measured migration volumes, all small, by 93% of their mean size on average. Only one was in a host with a gap, germanium, where r²SCAN has the right sign but over twice the size. No saddle's anisotropy was checked. A migration volume can depend on the supercell's size, mostly in oxides and Ge. In r²SCAN a larger supercell changed 13 of 77 migration volumes by over 10% and 0.5 Å³, with a median of 19% among those. Ten of them were among the 32 in oxides, and two among the five in Ge.", "definitions": "Strain and stress are positive in tension. The conventional cell's a lies along x and its b in the plane of x and y, and tensors are listed as xx, yy, zz, yz, xz and xy. The elastic dipole is minus the formation energy's slope in the strain, with the atoms' chemical potentials fixed. The relaxation volume is that energy's slope in the pressure, where 1 Å³ is 6.24 meV/GPa. It's the crystal's change of volume at a fixed number of sites. An atom's listed neighbours are only its nearest, and may leave out bonds that are over about a tenth longer. A charged defect's values depend on where its electrons go, and have the Fermi level tied to the valence band's top unless they name the conduction band. Where a strain splits either edge, dipoles and slopes take its mean. The barrier is the saddle's energy over the lowest form's, which needn't lie beside it, and leaves out the defect's formation. The migration dipole is the saddle's less the mean over the lowest form's orientations, and a positive migration volume means that pressure raises the barrier. Under biaxial strain the crystal is a film on the named plane with a free face, and under uniaxial stress a bar along the named direction with free sides, both by linear elasticity. Slopes are for the printed orientation under each equivalent plane or direction. The series takes at each sign the one that lowers the energy most, as if the defect could turn, and does so for the form and the saddle separately, so it gives the easiest copy of this hop, which needn't be enough for long-range travel. The barrier's slopes hold only while a strain splits the lowest form's orientations by less than kT.", "notes": ["Another path's top lay within 0.15 eV of this saddle, and could come lower under strain.", "This charge needn't be the stable one at a given Fermi level.", "Without strain, one such path runs only within one plane, or any equivalent one, and the search found none as low that spreads further.", "All the methods share a supercell and k-point that needn't have the host's symmetry. Where an unpaired electron has nearly equal orbitals to choose from, that can pick one or turn the dipole."], "host_crystal": {"space_group": "P6_3mc", "a_b_c_Å": {"r²SCAN": [3.078, 3.078, 10.077], "HSE06": [3.073, 3.073, 10.056], "PBEsol": [3.078, 3.078, 10.075]}, "volume_per_atom_Å3": {"r²SCAN": 10.33, "HSE06": 10.28, "PBEsol": 10.33}, "bulk_modulus_GPa": {"r²SCAN": 227, "HSE06": 233, "PBEsol": 222}, "elastic_constants_in_r²SCAN_GPa": {"C11": 524, "C12": 108, "C13": 51, "C33": 573, "C44": 172, "C66": 208}, "band_gap_eV": {"r²SCAN": 2.61, "HSE06": 3.15, "PBEsol": 2.12}, "gap_under_pressure_meV_per_GPa": {"r²SCAN": 2.2, "HSE06": 2.4, "PBEsol": 1.1}}, "lowest_form": {"charge": 1, "net_spin_μB": 1, "structure_in_r²SCAN": {"point_group_within_0.04_Å": "3m", "in_words": "One Mo lies between the sites, with 3 Si at 2.19 to 2.20 Å, 6 C at 2.19 to 2.32 Å and 3 Si at 2.55 to 2.56 Å. The largest moments, in μB, are 0.55 on Mo.", "nearest_atoms_Å": ["Mo 0.00 0.00 0.00", "Si -0.01 -2.00 -0.89", "C 1.61 0.93 1.16", "Si -1.74 1.00 -0.89", "Si 1.74 1.01 -0.89", "C -0.01 -1.86 1.17", "C -1.62 0.93 1.16", "C 1.57 -0.91 -1.43", "C 0.00 1.81 -1.43", "C -1.57 -0.91 -1.44", "Si 1.59 -0.92 1.77", "Si 0.00 1.84 1.77", "Si -1.60 -0.92 1.77"]}, "Bader_charges_and_volumes_in_r²SCAN": "Mo +0.20 e and 12.1 Å³; the perfect host's C -2.89 e and 16.4 Å³; the perfect host's Si +2.89 e and 4.2 Å³", "elastic_dipole_eV": {"r²SCAN": [26.6, 26.6, 12.1, 0.0, 0.0, 0.0], "HSE06": [26.0, 26.0, 11.3, 0.0, 0.0, 0.0], "PBEsol": [25.5, 25.5, 8.6, 0.0, 0.0, 0.0]}, "relaxation_volume_Å3": {"r²SCAN": 15.4, "HSE06": 14.5, "PBEsol": 14.3}, "relaxation_volume_with_the_Fermi_level_at_the_conduction_band_Å3": {"r²SCAN": 15.7, "HSE06": 14.9, "PBEsol": 14.5}}, "saddle": {"charge": 1, "net_spin_μB": 1, "structure_in_r²SCAN": {"point_group_within_0.04_Å": "1", "in_words": "One Mo lies between the sites, with 3 C at 2.00 to 2.15 Å, 1 Si at 2.20 Å and 3 Si at 2.53 to 2.57 Å. One Si lies between the sites, with 1 C at 1.80 Å, 2 C at 1.95 to 2.06 Å, 1 Mo at 2.20 Å and 2 Si at 2.32 to 2.42 Å. A site of Si, which in the perfect crystal has 4 neighbours at a mean 1.89 Å, is empty, with 4 C at 2.09 to 2.34 Å from its middle. The host's other largest moves are C by 0.46 Å and C by 0.34 Å. The largest moments, in μB, are 1.00 on Mo and -0.13 on Si.", "nearest_atoms_Å": ["Mo 0.87 0.07 0.46", "Si -1.05 0.25 -0.58", "C -1.75 -1.40 -0.65", "C 0.17 1.78 -0.61", "C 0.18 -0.32 2.29", "C 1.89 -1.30 -0.58", "C -2.78 1.36 -0.52", "Si -3.12 -0.47 0.18", "Si -1.36 2.52 0.18", "Si 1.77 0.59 2.77", "Si 3.38 -0.34 0.11", "Si 1.76 2.45 0.13"]}, "Bader_charges_and_volumes_in_r²SCAN": "Mo +0.65 e and 14.0 Å³; Si +2.11 e and 6.6 Å³", "elastic_dipole_eV": {"r²SCAN": [29.0, 28.2, 27.9, 0.8, 1.6, 5.3], "HSE06": [28.5, 28.4, 27.3, 0.9, 1.6, 5.8], "PBEsol": [25.2, 27.6, 25.5, 0.7, 1.7, 5.4]}, "relaxation_volume_Å3": {"r²SCAN": 20.0, "HSE06": 19.4, "PBEsol": 18.8}, "relaxation_volume_with_the_Fermi_level_at_the_conduction_band_Å3": {"r²SCAN": 20.4, "HSE06": 19.7, "PBEsol": 19.0}}, "hop": {"largest_moves_between_its_ends": "Si by (-1.2, 1.0, -1.0) Å and Mo by (-1.3, -1.0, -0.5) Å", "barrier_eV": {"r²SCAN": 3.26, "HSE06": 3.67, "PBEsol": 3.25}, "migration_dipole_eV": {"r²SCAN": [2.4, 1.6, 15.7, 0.8, 1.6, 5.3], "HSE06": [2.6, 2.5, 16.0, 0.9, 1.6, 5.8], "PBEsol": [-0.3, 2.1, 16.9, 0.7, 1.7, 5.4]}, "migration_volume_Å3": {"r²SCAN": 4.7, "HSE06": 4.9, "PBEsol": 4.5}, "slopes_of_the_barrier": {"meV_per_%_of_biaxial_strain": {"(0 0 1)": {"r²SCAN": -11, "HSE06": -19, "PBEsol": 18}}, "meV_per_%_of_strain_under_uniaxial_stress": {"[1 0 0]": {"r²SCAN": -9, "HSE06": -8, "PBEsol": 22}, "[1 1 0]": {"r²SCAN": -57, "HSE06": -68, "PBEsol": -57}, "[0 1 0]": {"r²SCAN": 53, "HSE06": 54, "PBEsol": 57}}}, "classical_rates_with_an_assumed_prefactor_of_1e13_per_s": {"at_400_°C": {"log10_of_hops_per_s": {"r²SCAN": -11.4, "HSE06": -14.5, "PBEsol": -11.3}, "factor_at_1_GPa_of_pressure": {"r²SCAN": 0.61, "HSE06": 0.59, "PBEsol": 0.61}, "range_of_the_methods_in_decades": 3.1}, "at_1000_°C": {"log10_of_hops_per_s": {"r²SCAN": 0.1, "HSE06": -1.5, "PBEsol": 0.1}, "factor_at_1_GPa_of_pressure": {"r²SCAN": 0.77, "HSE06": 0.76, "PBEsol": 0.77}, "range_of_the_methods_in_decades": 1.7}}}, "agreement_of_the_methods": "Each of the defect's volumes and slopes has 3 methods. Of the 9 that aren't close to zero, they differ on the sign of 2 (the biaxial slope for the barrier on (0 0 1) and the uniaxial slope for the barrier on [1 0 0]), and their range is a median 7% of the largest size.", "series_in_r²SCAN": {"hydrostatic_pressure": {"volume_change_%": [-1.5, 0.0, 1.5], "pressure_GPa": [3.51, 0.0, -3.3], "lowest_form": {"mean_distance_from_Mo_to_its_3_nearest_Si_Å": [2.188, 2.195, 2.201]}, "saddle": {"mean_distance_from_Mo_to_its_3_nearest_C_Å": [2.039, 2.046, 2.052]}, "barrier_eV": [3.361, 3.261, 3.162]}, "biaxial_strain_on_(0 0 1)": {"strain_%": [-2.0, -1.0, 0.0, 1.0, 2.0], "stress_GPa": [-13.58, -6.51, 0.0, 5.98, 11.45], "volume_change_per_unit_strain": 1.82, "lowest_form": {"mean_distance_from_Mo_to_its_3_nearest_Si_Å": [2.167, 2.18, 2.195, 2.21, 2.226]}, "saddle": {"mean_distance_from_Mo_to_its_3_nearest_C_Å": [2.035, 2.039, 2.046, 2.053, 2.061]}, "barrier_eV": [3.264, 3.268, 3.261, 3.246, 3.221]}, "uniaxial_stress_along_[1 0 0]_unless_another_is_named": {"strain_%": [-1.0, 0.0, 1.0], "stress_GPa": [-5.12, 0.0, 4.86], "volume_change_per_unit_strain": 0.73, "lowest_form": {"mean_distance_from_Mo_to_its_3_nearest_Si_Å": [2.189, 2.195, 2.201]}, "saddle": {"direction": ["[0 1 0]", null, "[1 1 0]"], "mean_distance_from_Mo_to_its_3_nearest_C_Å": [2.038, 2.046, 2.048]}, "barrier_eV": [3.208, 3.261, 3.198]}}, "run_times": ["r²SCAN relaxation and search for lower states of the perfect supercell, in the DFT code (160 atoms): 68 s on 8 vCPUs (AMD EPYC).", "r²SCAN relaxation and search for lower states, in the DFT code (161 atoms): 96 s on 8 vCPUs (AMD EPYC).", "r²SCAN relaxations and searches for lower states under strain of the perfect supercell, in the DFT code, 5 runs (160 atoms): 83 to 167 s each on 8 vCPUs (AMD EPYC).", "r²SCAN relaxations and searches for lower states under strain, in the DFT code (161 atoms): 696 s on 8 vCPUs (AMD EPYC).", "r²SCAN saddle search and search for lower states, in the DFT code (161 atoms): 1,321 s on 8 vCPUs (AMD EPYC).", "r²SCAN saddle searches and searches for lower states under strain, in the DFT code (161 atoms): 3,361 s on 8 vCPUs (Intel Xeon).", "HSE06 relaxation and search for lower states of the perfect supercell, in the DFT code (160 atoms): 23 s on one H100.", "HSE06 relaxation and search for lower states, in the DFT code (161 atoms): 2,165 s on 8 vCPUs (Intel Xeon).", "HSE06 saddle search and search for lower states, in the DFT code (161 atoms): 5,617 s on 8 vCPUs (Intel Xeon).", "PBEsol relaxation and search for lower states of the perfect supercell, in the DFT code (160 atoms): 33 s on 8 vCPUs (AMD EPYC).", "PBEsol relaxation and search for lower states, in the DFT code (161 atoms): 444 s on 8 vCPUs (Intel Xeon).", "PBEsol saddle search and search for lower states, in the DFT code (161 atoms): 1,754 s on 8 vCPUs (Intel Xeon)."]}